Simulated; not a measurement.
{"formula": "Ba4In2F", "space_group": "I4/mmm", "property": "magnetic ground state among collinear orders", "method": {"name": "r²SCAN", "program": "dft", "known_error": "On metals with no moment on V to Ni or in an f shell in our tests, it told rightly whether a magnet has a net moment or is an antiferromagnet in 4 of 7, gave moments to 7 of 18 that have no magnetic order, and made weak magnets' moments several times too large. Its competing phases and elements may have used any of our builds. Put on one zero, their energies agreed within 0.13 meV per atom in nine of ten, but about one magnetic run in fifty ended in another state."}, "notes": ["The moments are spins alone, and a site's is that within a sphere whose radius is about 0.4 of its atom's shortest bond.", "A label such as Ba2 counts that element's sites, in the structure's order."], "caution": "Some of these results are doubtful; see the notes after them.", "values": {"magnetic_order": "antiferromagnetic", "kind_of_order_is_decided_in_this_method": true, "net_moment_μB_per_formula_unit": 0.0, "site_moments_μB": {"Ba2": [0.05, -0.05], "In": [0.26, -0.26]}, "list_of_orders": [{"order": "the ground state's order (spins opposed in all of the In–In pairs at 4.65 Å, none at 5.49 Å and none at 5.98 Å)", "energy_meV_per_magnetic_atom": -29}, {"order": "spins opposed in all of the In–In pairs at 4.65 Å, none at 5.49 Å and all at 5.98 Å", "energy_meV_per_magnetic_atom": -21}, {"order": "spins opposed in all of the In–In pairs at 4.65 Å, all at 5.49 Å and half at 5.98 Å", "energy_meV_per_magnetic_atom": -1.5}, {"order": "parallel spins (0.1 μB on In)", "energy_meV_per_magnetic_atom": 0}]}, "structure": {"cell": {"a": 5.489, "c": 18.386}, "sites": [["Ba", "4c", 0, 0.5, 0], ["Ba", "4e", 0, 0, 0.1838], ["In", "4e", 0, 0, 0.3736], ["F", "2a", 0, 0, 0]], "relaxed_in": "r²SCAN", "starting_structure": "a calculated one from the Alexandria database"}, "ground_state": {"method": "r²SCAN", "program": "dft", "energy_above_hull_meV_per_atom": 78}, "notes_on_the_results": {"notes": ["By their coarse meshes of k-points, the list's energies can be several meV off.", "Spins are opposed in all of the In–In pairs at 4.65 Å and in none at 5.49 Å. The spins form (001) layers 4.6 Å apart, two up and two down. Only some starts reach its moments, and DFT often gives such a metal moments that the real one lacks, so this one's may not be real.", "This is the lowest state found from 15 collinear starts. The list's distances and energies, per In, are from rougher runs with fewer k-points, on one structure close to the final one. With the two compared states relaxed and with the full k-points, this state lies 21 meV per In below the state without moments."]}}